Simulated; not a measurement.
{"formula": "Ag2CdSiTe4", "space_group": "I-42m", "property": "point defect", "of": {"defect": "Sr on Ag's site"}, "method": {"name": "HSE06 supercell at one k-point, with the atoms held where r²SCAN+rVV10 left them after a search in PBEsol, and corrected for its size", "program": "VASP 6.6.1, with our DFT code for the band gap and the permittivities, and pydefect 0.10.1 for the correction", "known_error": "Twenty donors' levels were 0.13 eV from measured ones on average, but the eight deeper than 0.1 eV were 0.3 off and the worst 1.2."}, "notes": ["Charges from +1 to −1 were calculated, in a supercell of 48 atoms whose images lie 11.7 Å apart. There, at one mean-value k-point, away from Γ, VASP relaxed nine defect structures with PBEsol, and then, with r²SCAN+rVV10, the best at each charge that the defect held. A relaxation stops, often at its first step in the second functional, once it is predicted to gain under 4 meV more in the first or 8 meV in the second, and that gain is counted. One that runs out of steps may have up to 50 meV left. The size correction (after Kumagai and Oba) uses a static permittivity of 11.0 to 12.1 by axis.", "Only the nearest neighbours are listed, so longer bonds may be left out.", "A shallow level's depth isn't the hybrid's own, since the model takes its mass and permittivity from the study in r²SCAN.", "The remaining notes are on the crystal's structure and ground state.", "r²SCAN+rVV10 puts Cu's and Ag's filled d levels too high, so such a compound's gap is typically 0.6 to 1.1 eV too narrow, and can close.", "With spin–orbit coupling a gap in r²SCAN+rVV10 is usually too narrow, so it needn't be nearer the real one than the gap without."], "structure": {"cell": {"a": 6.269, "c": 12.613}, "sites": [["Ag", "4d", 0, 0.5, 0.25], ["Cd", "2a", 0, 0, 0], ["Si", "2b", 0, 0, 0.5], ["Te", "8i", 0.2276, 0.2276, 0.3785]], "relaxed_in": "r²SCAN+rVV10", "starting_structure": "a calculated one, made by putting other elements into a structure from the Materials Project or the Crystallography Open Database and relaxing it with the learned potential PET-OMat"}, "values": {"host_band_gap_eV": 1.11, "stable_charges": [1, 0], "transition_levels": [{"charges": "+1/0", "above_valence_band_eV": 1.1, "below_conduction_band_eV": 0.01, "kind": "shallow donor"}]}, "ground_state": {"method": "r²SCAN+rVV10", "program": "our DFT code", "energy_above_hull_meV_per_atom": 13, "magnetic_order": "none"}, "notes_on_the_results": {"notes": ["VASP then ran HSE06 on four of the defect's structures and on the perfect cell, with the atoms held. Those are the states that were stable in r²SCAN or might become so, and the hybrid hasn't tested any other charge. The valence-band top is the perfect cell's highest level, moved by r²SCAN's step from its k-point to the true top, and the gap of 1.1 eV is HSE06's by our DFT code. These values leave out spin–orbit coupling, which narrows the ground state's gap by 0.19 eV.", "As the Fermi level rises through the gap, the defect's charge goes from +1 to 0. (+1/0) is shallow: no deeper state of its electron was found, and a hydrogen-like model with a calculated band mass of 0.12 free-electron masses binds it by roughly 0.012 eV. No negative state was found to be stable in the gap (though the crossing (+1/−1) lies only 0.33 eV inside the conduction band).", "Counting from the valence-band top, the study from r²SCAN+rVV10's energies, in the same gap, has (+1/0) shallow, about 0.012 eV from the conduction-band bottom by a hydrogen-like model.", "At a charge of +1, it has 4 Te at 3.10 Å, where Ag had 4 Te at 2.75 Å.", "At a charge of −1 the extra electrons spread widely from each of the search's usual starting structures that settled in PBEsol, whose conduction band lies too low. So four distorted starting structures were relaxed again at a k-point where that band lies 0.32 eV higher. The lowest structure that kept those electrons localised was relaxed in r²SCAN+rVV10 at the usual k-point, and kept them there too."]}, "run_times": {"this_property": ["Our DFT code, r²SCAN single point, 2 runs (8 atoms): 8 s (36 k-points) and 8 s (147 k-points) on 4 vCPUs (AMD EPYC).", "Our DFT code, r²SCAN single point with band energies, 5 runs (8 atoms): from 7 s (5×5×5 k-mesh, bands at 11 k-points) to 16 s (5×5×5 k-mesh, bands at 61 k-points) on 4 vCPUs, summing to 55 s.", "Our DFT code, HSE06 single point with band energies (8 atoms, 75 k-points, bands at 2 k-points): 79 s on 16 vCPUs (AMD EPYC).", "Our DFT code, HSE06 single point (8 atoms, 75 k-points): 25 s on 16 vCPUs (Intel Xeon 6975P-C).", "Our DFT code, r²SCAN DFPT Γ-point phonons, permittivity and Born charges with their ground state (8 atoms, 147 k-points, further k-points of its own for the field's response): 4.5 min on 4 vCPUs (Intel Xeon 6975P-C).", "pydefect, finite-size charge corrections, 14 runs: 2 to 3 s each on 4 vCPUs, summing to 37 s.", "Its runs, timed or not, include those on the perfect crystal, and the semilocal search for the defect's structures."]}}